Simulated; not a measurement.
{"formula": "Li2O", "space_group": "Fm-3m", "property": "point defect", "of": {"defect": "Zn on Li's site"}, "method": {"name": "r²SCAN supercell at one k-point, searched from several starting structures in PBEsol, relaxed in VASP, given its energies by single points in our DFT code, corrected for its size, and set against HSE06's band edges", "program": "VASP 6.6.1 for the supercells' structures, with our DFT code for their energies, our DFT code for the band edges and the permittivity, and pydefect 0.10.1 for the correction", "known_error": "Twenty donors' levels were 0.15 eV from measured ones on average, but the seven deeper than 0.1 eV were 0.4 off and the worst 1.4; formation energies were 0.5 eV off for Schottky and Frenkel pairs, nearly all in halides, and a like calculation of neutral oxygen vacancies was 0.8 eV off. All those tests but the oxygen vacancies' had VASP's energies for the supercells, and not our DFT code's. The cells weren't relaxed again in our DFT code, which would usually change the energies only slightly. A capture's relaxation and emission peak are more sensitive to that."}, "notes": ["The remaining notes are on the crystal's structure and ground state.", "The gap in r²SCAN is typically 20 to 30% too narrow, by our tests."], "caution": "Some of these results are doubtful; see the notes after them.", "values": {"host_band_gap_eV": 6.66, "stable_charges": [1, 0, -1], "transition_levels": [{"charges": "+1/0", "above_valence_band_eV": 5.57, "below_conduction_band_eV": 1.09}, {"charges": "0/-1", "above_valence_band_eV": 5.89, "below_conduction_band_eV": 0.77}], "formation_energy_with_fermi_level_at_valence_band_top_eV": {"+1": -2.26, "0": 3.31, "-1": 9.19, "-2": 16.28}, "formation_energy_with_fermi_level_in_mid_gap_eV": 1.06, "growth_for_these_energies": {"favours_the_defect": "most", "chemical_potentials_from_elements_at_0_K_eV": {"Zn": 0.0, "Li": -1.22}, "in_equilibrium_with": ["elemental Zn", "solid Li₆ZnO₄ from the Materials Project"]}, "unpaired_electrons": {"+1": 0, "0": 1, "-1": 0}, "capture_of_a_carrier": {"charge_before": 0, "captures": "hole", "zero_phonon_line_eV": 5.57, "relaxation_energy_eV": null, "mean_phonon_energy_meV": null, "huang_rhys_factor": null, "classical_barrier_to_nonradiative_capture_eV": null, "emission_peak_if_radiative_eV": null, "emission_width_at_300_K_eV": null}}, "structure": {"cell": {"a": 4.573}, "sites": [["Li", "8c", 0.25, 0.25, 0.25], ["O", "4a", 0, 0, 0]], "relaxed_in": "r²SCAN", "starting_structure": "a measured one from the Crystallography Open Database"}, "ground_state": {"method": "r²SCAN", "program": "our DFT code", "energy_above_hull_meV_per_atom": 0, "magnetic_order": "none"}, "notes_on_the_results": {"notes": ["Charges from +1 to −3 were calculated, in a supercell of 81 atoms whose images lie 9.7 Å apart. There, at one mean-value k-point, away from Γ, VASP relaxed 17 defect structures with PBEsol, and then, with r²SCAN, the best at each charge that the defect held. A relaxation stops, often at its first step in the second functional, once it is predicted to gain under 4 meV more in the first or 8 meV in the second, and that gain is counted. One that runs out of steps may have up to 50 meV left. The size correction (after Kumagai and Oba) uses a static permittivity of 7.0.", "Aligned by the mean electrostatic potential, HSE06's valence-band top lies 0.82 eV below r²SCAN's, and its conduction-band bottom 0.08 eV above r²SCAN's, whose gap is 5.76 eV with the supercell's settings. Unless it is said below, a deep level stays put while those edges move, so its depth changes by that edge's shift.", "The formation energies and levels are from single points in our DFT code with r²SCAN, at the same k-point, on the structures that VASP relaxed: the perfect cell's and the defect's at charges of +1, 0, −1, −2 and −3. The elements' energies are our DFT code's too, as the chemical potentials are. The structures, the spins, the orbitals that decide which states count and the relaxation that follows a capture are VASP's. So are r²SCAN's own gap and band edges above, and the energy by which the perfect crystal traps a carrier, which therefore compares only roughly with the energies here.", "At a charge of +1, it has 4 O at 1.98 Å and 6 Li at 2.41 Å, where Li had 4 O at 1.98 Å and 6 Li at 2.29 Å. At a charge of 0, with one unpaired electron and 83% of the atoms' spin on one Zn and four O, it has 4 O at 2.14 Å and 6 Li at 2.37 Å, where Li had 4 O at 1.98 Å and 6 Li at 2.29 Å. At a charge of −1, it has 4 O at 2.30 Å and 6 Li at 2.30 to 2.33 Å, where Li had 4 O at 1.98 Å and 6 Li at 2.29 Å.", "At a charge of 0 the defect can capture a hole from the valence-band top, which frees 5.57 eV. The energy that the atoms then give to phonons is too sensitive to the small forces that were left on the initial structure, so it isn't given, and nor is what follows from it. Any error in HSE06's gap passes into these energies. The hole is taken from its band's edge, though by this method it first traps itself in this crystal, by 0.48 eV, which would lower the zero-phonon line by as much.", "With the Fermi level at the valence-band top, the formation energy is 24.09 eV at a charge of −3. By these runs that charge is never stable, and in a larger cell the defect may not keep it.", "O₂ is taken as no richer than at 1000 K and 1 bar, and all else is at 0 K. With the Fermi level less than 2.26 eV above the valence-band top its energy is below zero, so it would form until it had pushed the Fermi level back.", "Only the nearest neighbours are listed, so longer bonds may be left out. HSE06 often makes so wide a gap too narrow, by a few tenths of an eV or, in the widest, by over 2 eV, so levels may lie further from one edge or both than is given, and one just inside the true gap may be missed. The edges' error also passes into the formation energies of charged states, and of those with a shallow or localised carrier."]}, "run_times": {"this_property": ["Our DFT code, r²SCAN single point, 7 runs: from 1 s (3 atoms, 7×7×7 k-mesh) to 84 s (81 atoms, 1 k-point, spin-polarised, charged cell) on 4 vCPUs, summing to 4.7 min.", "Our DFT code, HSE06 single point with band energies (3 atoms, 6×6×6 k-mesh, bands at 1 k-point): 3 s on 16 vCPUs (Intel Xeon).", "Our DFT code, r²SCAN single point with band energies (3 atoms, 9×9×9 k-mesh, bands at 4 k-points): 1 s on 4 vCPUs (AMD EPYC).", "Our DFT code, r²SCAN DFPT Γ-point phonons, permittivity and Born charges with their ground state (3 atoms, 7×7×7 k-mesh): 3 s on 4 vCPUs (AMD EPYC).", "pydefect, finite-size charge corrections, 20 runs: 2 to 3 s each on 4 vCPUs (Intel Xeon), summing to 41 s.", "Its runs, timed or not, include those on the perfect crystal, and any on an element, but not those behind its hull of competing phases."]}}